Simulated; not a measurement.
{"formula": "PtAg5Au4", "space_group": "P4/mmm", "property": "optical response and colour of a metal", "method": {"name": "r²SCAN", "program": "dft", "known_error": "In our tests on 21 metals, its reflectance near 633 nm missed the measured one by 4 percentage points in the median, but by 19 to 28 in copper, TiN and AuAl₂, and in an earlier test by 38 in VN."}, "notes": ["The spectrum is that of independent particles, without local fields or spin–orbit coupling. The free electrons' damping isn't calculated, but taken as 0.1 eV. The transitions between bands are smeared by 0.1 eV, and their lifetimes, which would smooth peaks and dips, are left out.", "A reflectance is a flat surface's at normal incidence, and the colour is that of its mirror reflection in daylight. They and ε are means over polarisations. The film is free-standing and has that mean ε, and the sunlight is AM1.5G. The sphere is far smaller than the wavelength, and a value for a range is a mean over photon energy.", "r²SCAN puts the filled d bands of Ag and Au too high, so any transitions from them begin too low, in a true metal by some tenths of an eV.", "The lowest plasmon is taken as the first energy at which ε₁ rises through zero with an ε₂ under 2, or under 5 if that zero is sharp."], "values": {"unscreened_plasma_energy_of_free_electrons_eV": 7.48, "least_unscreened_plasma_energy_over_polarisations_eV": 6.31, "polarisation_of_plasmon_and_onset": "across c", "lowest_plasmon_eV": null, "interband_onset_eV": null, "reflectance_percent": {"450 nm": 49, "550 nm": 74, "633 nm": 78, "650 nm": 79}, "permittivity_at_633_nm": {"ε1": -14, "ε2": 7.9}, "interband_ε2": {"0.5 eV": 87, "0.75 eV": 29, "1 eV": 19, "1.25 eV": 11, "1.5 eV": 8.7, "2 eV": 7.0, "3 eV": 7.0, "5 eV": 4.6}, "plasmonic_quality_−ε1/ε2_at_633_nm": 1.8, "colour_CIELAB": {"L*": 88, "a*": -3, "b*": 20, "C*": 20}, "sunlight_absorbed_by_an_opaque_piece_percent": 21, "daylight_through_a_10_nm_film_percent": 44, "width_of_hyperbolic_range_eV": 0.0, "absorption_of_a_small_sphere_in_water_um2_per_um3": {"400 to 700 nm": 31, "700 to 1350 nm": 2.1}, "mean_interband_ε2_from_800_to_2500_nm": 25}, "structure": {"cell": {"a": 2.859, "c": 20.917}, "sites": [["Pt", "1a", 0, 0, 0], ["Ag", "1d", 0.5, 0.5, 0.5], ["Ag", "2h", 0.5, 0.5, 0.0958], ["Ag", "2h", 0.5, 0.5, 0.2977], ["Au", "2g", 0, 0, 0.1967], ["Au", "2g", 0, 0, 0.3989]], "relaxed_in": "r²SCAN", "starting_structure": "a calculated one from the Alexandria database"}, "ground_state": {"method": "r²SCAN", "program": "dft", "energy_above_hull_meV_per_atom": 16, "magnetic_order": "none"}, "notes_on_the_results": {"notes": ["The free electrons' plasma energy is 7.48 eV (8.0 across c and 6.3 along c). The plasmon is given for light polarised across c, where the crystal conducts best. That polarisation's ε₁ first rises through zero at 6.41 eV, but with an ε₂ of 3.2 that is too damped to count as a plasmon. With such a loss a zero counts only if its width is under a fifth of its energy, and this one's width is more than that energy. That polarisation has no plasmon up to 24 eV.", "Up to 8 eV, the mean ε₂ of the transitions between bands has a local peak of 7.1 at 3.2 eV. For light polarised across c, the ε₂ of the transitions between bands is already over 1 at 0.3 eV, the lowest energy that is looked at, so no onset is given.", "At 633 nm, depending on the polarisation, it reflects 81% across c and 72% along c, a contrast of 9 points.", "The absorption of a small sphere of it in water has no strong, clear peak between 0.5 and 5 eV, but rises to 85 μm² per μm³ by 5 eV. The sphere's plasmon needs ε₁ near −3.5 and a small ε₂.", "From 5.90 eV to 6.40 eV, ε₁ is negative for one polarisation and positive for another. But to count as hyperbolic it has to be larger in size than ε₂ in both, and no such range is 0.05 eV wide. Within that stretch it comes nearest at 6.08 eV, where ε is −0.16 + 3.4i across c and 0.16 + 3.4i along c."]}, "run_times": {"this_property": ["r²SCAN single point with independent-particle optics (10 atoms, 484 k-points, 242-point k-mesh for the optics, 155 bands, k·p interpolation between the k-points): 2.3 min on 4 vCPUs (AMD EPYC)."]}}